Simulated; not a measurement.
{"formula": "Sr3ZnON2", "space_group": "P4/mmm", "property": "dielectric response", "method": {"name": "r²SCAN perturbation theory, at 0 K", "program": "dft", "known_error": "In our tests against measurements, in r²SCAN, electronic permittivities of main-group and closed-shell compounds were typically 4% too high (65 crystals), and static ones under 20 were 4% off (85, mostly measured at room temperature)."}, "notes": ["In our tests on crystals that have gaps under 1.5 eV and no Pb or Bi, the electronic permittivity was up to 40% off.", "The indices and the reflectance, at normal incidence, hold well below the gap and above the vibrations, and the polarisability is by Clausius and Mossotti's relation. A single permittivity is a mean over directions, and the single index and the reflectance follow from the mean electronic permittivity. The principal indices are listed lowest first, and the birefringence is their spread.", "Tensors have x along a and y in the plane of a and b, and a Born tensor is that of the atom at its site's listed position, with a row for each direction of the field. An element's sites are numbered in the structure's order.", "The listed frequencies are harmonic, at Γ and transverse, with each degenerate set given once. Stability away from Γ wasn't calculated.", "The remaining notes are on the crystal's structure and ground state.", "The gap in r²SCAN is typically 20 to 30% too narrow, by our tests."], "caution": "Some of these results are doubtful; see the notes after them.", "values": {"static_permittivity": 17.4, "electronic_permittivity": 4.99, "ionic_permittivity": 12.4, "refractive_index": 2.23, "principal_refractive_indices": [2.133, 2.133, 2.419], "birefringence": 0.286, "reflectance_below_the_gap": 0.145, "electronic_polarisability_Å3_per_formula_unit": 17.5, "static_permittivity_tensor": [[17.3, 0, 0], [0, 17.3, 0], [0, 0, 17.4]], "electronic_permittivity_tensor": [[4.55, 0, 0], [0, 4.55, 0], [0, 0, 5.85]], "born_charges_e": [{"site": "Sr1", "mean": 2.84, "tensor": [[2.3, 0, 0], [0, 2.3, 0], [0, 0, 3.91]]}, {"site": "Sr2", "mean": 2.36, "tensor": [[2.42, 0, 0], [0, 2.42, 0], [0, 0, 2.24]]}, {"site": "Zn", "mean": 0.43, "tensor": [[-0.26, 0, 0], [0, -0.26, 0], [0, 0, 1.79]]}, {"site": "O", "mean": -2.65, "tensor": [[-2.23, 0, 0], [0, -2.23, 0], [0, 0, -3.5]]}, {"site": "N", "mean": -2.67, "tensor": [[-2.33, 0, 0], [0, -2.33, 0], [0, 0, -3.34]]}], "infrared_active_frequencies_cm-1": [102, 147, 148, 170, 186, 280, 385, 680], "permittivity_that_each_adds": [2.02, 2.42, 0.31, 3.8, 0.13, 2.4, 1.02, 0.29], "other_optical_frequencies_cm-1": [87, 175, 224, 664], "highest_polar_longitudinal_frequency_cm-1": 744}, "structure": {"cell": {"a": 3.802, "c": 8.908}, "sites": [["Sr", "1a", 0, 0, 0], ["Sr", "2h", 0.5, 0.5, 0.2751], ["Zn", "1b", 0, 0, 0.5], ["O", "1c", 0.5, 0.5, 0], ["N", "2g", 0, 0, 0.2952]], "relaxed_in": "r²SCAN", "starting_structure": "a calculated one, made by putting other elements into a structure from the Materials Project or the Crystallography Open Database and relaxing it with the learned potential PET-OMat"}, "ground_state": {"method": "r²SCAN", "program": "dft", "energy_above_hull_meV_per_atom": 10, "magnetic_order": "none"}, "notes_on_the_results": {"notes": ["The k-mesh may be coarse for the vibrations. It wasn't refined further, since a small error in their forces would change the static permittivity by under 4%.", "The least direct gap is only 1.38 eV in r²SCAN, whose gaps are usually too narrow, so the electronic permittivity and the figures that grow with it may be too large. In our tests r²SCAN's ε∞ was 7% above measurement in GaAs, but 29% in Cu₂O, whose band edge has d states.", "Of the 12.4 that the ions add to the mean permittivity, 3.80 comes from the vibration at 170 cm⁻¹ (kinetic energy 90% O), 2.42 from that at 147 cm⁻¹ (44% Sr, 39% Zn and 17% N) and 2.40 from that at 280 cm⁻¹ (88% N). The lowest vibration that adds 0.1 or more is at 102 cm⁻¹ (77% Sr and 20% Zn), and adds 2.02. The polar vibrations' mean frequency, weighted by what each adds and taken over inverse squares, is 158 cm⁻¹.", "The lowest optical vibration's kinetic energy is 88% Sr and 12% N, and the highest one's 71% N and 27% Zn.", "The structure's symmetry forbids piezoelectricity."]}, "run_times": {"this_property": ["r²SCAN DFPT Γ-point phonons, permittivity and Born charges with their ground state (7 atoms, 192 k-points, further k-points of its own for the field's response): 22 s on 16 vCPUs (AMD EPYC)."]}}